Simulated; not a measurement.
{"formula": "Sn3AsTeSe", "space_group": "P2_1/m", "property": "optical response and colour of a metal", "method": {"name": "r²SCAN+rVV10", "program": "dft", "known_error": "In our tests on 21 metals, its reflectance near 633 nm missed the measured one by 4 percentage points in the median, but by 19 to 28 in copper, TiN and AuAl₂, and in an earlier test by 38 in VN."}, "notes": ["The spectrum is that of independent particles, without local fields or spin–orbit coupling. The free electrons' damping isn't calculated, but taken as 0.1 eV. The transitions between bands are smeared by 0.1 eV, and their lifetimes, which would smooth peaks and dips, are left out.", "A reflectance is a flat surface's at normal incidence, and the colour is that of its mirror reflection in daylight. They and ε are means over polarisations. The film is free-standing and has that mean ε, and the sunlight is AM1.5G. The sphere is far smaller than the wavelength, and a value for a range is a mean over photon energy.", "The lowest plasmon is taken as the first energy at which ε₁ rises through zero with an ε₂ under 2, or under 5 if that zero is sharp. The strongest peak of energy loss can lie far higher. Over 8 eV ε₁ often grazes zero, so the plasmon can be many eV wide, and another zero could have counted. Its energy hasn't been tested against measurement."], "values": {"unscreened_plasma_energy_of_free_electrons_eV": 3.09, "least_unscreened_plasma_energy_over_polarisations_eV": 2.2, "polarisation_of_plasmon_and_onset": "in the direction in which the crystal conducts best", "lowest_plasmon_eV": 15.39, "interband_onset_eV": null, "reflectance_percent": {"450 nm": 62, "550 nm": 61, "633 nm": 56, "650 nm": 56}, "permittivity_at_633_nm": {"ε1": 17, "ε2": 31}, "interband_ε2": {"0.5 eV": 35, "0.75 eV": 18, "1 eV": 14, "1.25 eV": 16, "1.5 eV": 25, "2 eV": 33, "3 eV": 21, "5 eV": 7.0}, "colour_CIELAB": {"L*": 82, "a*": -3, "b*": -2, "C*": 3}, "sunlight_absorbed_by_an_opaque_piece_percent": 44, "daylight_through_a_10_nm_film_percent": 11, "width_of_hyperbolic_range_eV": 0.0, "absorption_of_a_small_sphere_in_water_um2_per_um3": {"400 to 700 nm": 8.6, "700 to 1350 nm": 3.1}, "mean_interband_ε2_from_800_to_2500_nm": 20}, "structure": {"cell": {"a": 7.269, "b": 4.118, "c": 11.346, "beta": 101.87}, "sites": [["Sn", "2e", 0.0364, 0.25, 0.1427], ["Sn", "2e", 0.2546, 0.25, 0.5059], ["Sn", "2e", 0.5447, 0.25, 0.1501], ["As", "2e", 0.2314, 0.25, 0.9468], ["Te", "2e", 0.6533, 0.25, 0.7108], ["Se", "2e", 0.8735, 0.25, 0.3645]], "relaxed_in": "r²SCAN+rVV10", "starting_structure": "a calculated one from the Alexandria database"}, "ground_state": {"method": "r²SCAN+rVV10", "program": "dft", "energy_above_hull_meV_per_atom": 77, "magnetic_order": "none"}, "notes_on_the_results": {"notes": ["The free electrons' plasma energy is 3.09 eV (4.1 at 5° from a, 2.6 along b and 2.2 nearly perpendicular to the ab plane). The plasmon is given for light polarised in the direction in which the crystal conducts best. That polarisation's ε₁ first rises through zero at 0.88 eV, but with an ε₂ of 17 that is too damped to count as a plasmon. The lowest zero that is sharp, or has little loss, is the plasmon at 15.39 eV.", "Up to 8 eV, the mean ε₂ of the transitions between bands has a local peak of 38 at 2.2 eV. For light polarised in the direction in which the crystal conducts best, the ε₂ of the transitions between bands is already over 1 at 0.3 eV, the lowest energy that is looked at, so no onset is given. A clear window, in which it stays under 1 just above the plasmon, is looked for only where the plasmon lies under 5 eV.", "At 633 nm, depending on the polarisation, the reflectance runs from 56 to 58%, a contrast of 3 points by the unrounded values.", "The absorption of a small sphere of it in water has no strong, clear peak between 0.5 and 5 eV, but rises to 74 μm² per μm³ by 5 eV. The sphere's plasmon needs ε₁ near −3.5 and a small ε₂.", "From 0.63 eV to 0.89 eV, ε₁ is negative for one polarisation and positive for another, and that is the widest of several such stretches. But to count as hyperbolic it has to be larger in size than ε₂ in both, and no such range is 0.05 eV wide. Within that stretch it comes nearest at 0.79 eV, where ε is −10 + 21i perpendicular to the bc plane and 9.1 + 18i along b."]}, "run_times": {"this_property": ["r²SCAN+rVV10 single point with independent-particle optics (12 atoms, 180 k-points, 90-point k-mesh for the optics, 181 bands, k·p interpolation between the k-points): 46 s on 16 vCPUs (Intel Xeon)."]}}